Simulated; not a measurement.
{"material": "amorphous SiO₂/largely crystalline HfO₂ with an oxide layer of 75% Na and 25% Sn", "family": "dipole layers between amorphous silica and largely crystalline hafnia", "design": {"dopant": "Sn", "codopant": "Na", "share": 75}, "added_cations_1e14_per_cm2": {"Na": 5.44, "Sn": 1.81}, "method": "Learned potentials made this structure. NEP89 quenched the two films, and PET-MAD relaxed them, and then, with every mass set to 25 u, melted the middle of the stack at 5000 K, held it at 3200 K for 4.5 ps, cooled it to 1400 K in 9 ps and then to 100 K, and relaxed it. r²SCAN at 500 eV (PAW, Γ point, dipole correction) then relaxed it for up to 12 steps, towards 0.12 eV/Å. Atoms tagged 0 stayed where the potentials put them, and those tagged 2 moved as one body. The undoped stacks' and crystalline oxides' values were calculated beforehand in the DFT code, with the same PAW files. A threshold shift is the vacuum step of a blank, which is the same stack with a layer of HfO₂, less this stack's.", "check_against_measurements": "This method missed its check: for six elements, differences between mean shifts were 0.32 V off, where 0.25 was allowed and predicting no change gives 0.44. That supports a large change's direction, and not its size. The other quantities are unchecked. No measured shift was compared for Na. No measured shift was compared for Sn.", "limits": "There is no silicon channel, gate metal or fixed charge, and the layer was put at the interface by hand. The potentials have no explicit long-range electrostatics. PET-MAD's energies favour large dipoles more than r²SCAN's do, so it probably exaggerates differences between layers. The slab's free faces can set its gap. The melt's height is fixed by an assumed volume for each oxide, which the added thickness mostly repeats.", "note": "This is one small glass. Its step scatters from glass to glass by 0.6 to 1.2 V, depending on the layer, so only the mean of many is a prediction. A state's shares are as the DFT code divides it among the atoms, and another division would give other shares.", "zero_of_the_shifts": "The blank only adds HfO₂ to HfO₂, which should shift nothing, yet its vacuum step lies 0.26 ± 0.05 V from that of the stack with no layer, for an unknown cause. So the zero of these shifts is unsure by about that much, and those from the blank were mostly more negative than the measured ones.", "threshold_shift_of_all_cells_V": {"mean": -1.238, "standard_error": 0.077, "cells": 121, "mean_from_the_stack_with_no_layer": -0.966}, "r2SCAN": {"vacuum_step_hafnia_less_silica_eV": 0.084, "slab_gap_eV": 3.344, "highest_filled_state_shares": {"Si": 0.0, "O": 0.94, "Hf": 0.06, "Na": 0.01, "Sn": 0.0}, "lowest_empty_state_shares": {"Si": 0.03, "O": 0.58, "Hf": 0.1, "Na": 0.07, "Sn": 0.22}, "threshold_shift_V": -1.937, "largest_force_left_eV_per_angstrom": 0.116, "dopants": {"Na": {"effective_coordination_number": 4.17, "oxygen_bond_angstrom": 2.401, "share_of_its_oxygens_on_Si": 0.48, "share_of_its_oxygens_on_Hf": 0.6}, "Sn": {"effective_coordination_number": 4.87, "oxygen_bond_angstrom": 2.01, "share_of_its_oxygens_on_Si": 0.3, "share_of_its_oxygens_on_Hf": 0.7}}, "Si_O_Si_bridges": 44, "oxygens_on_one_Si": 8, "O_O_bonds": 0}, "structure_from_the_learned_potentials": {"cell_angstrom": [10.5, 10.5, 28.0], "elements": "Si Si Si O O O O O Si O O O O O O O O O Si O Si O O O Si O O O O O Si O Si O O Si Si O Si Si Si O O O Si O O O Si O O Si O Si Si O O O O O O O O Si O O O Si Si O Si Si Hf O O Hf Hf O Hf O O O O O O Hf O Hf O Hf Hf O O Hf Hf O O O O Hf O O Hf O O O O Hf Hf Hf O Hf O O O O O Hf O O O O O Hf O Hf Hf O Hf O O O Hf O Hf O O O O O Hf O O O O O Na O O Sn Na O O Na Na Na Na O Sn", "tags": "101000110010010110110100101010110101100011110110011011010001100101011000122122212221121222221212122211121121112211112121112121221111222221211121111111111111111", "positions_angstrom": [[4.388, 8.392, 12.459], [5.356, 6.507, 5.683], [5.531, 1.522, 8.994], [4.18, 5.397, 5.522], [1.628, 4.806, 5.451], [1.114, 8.47, 7.617], [4.69, 2.145, 10.231], [5.54, 4.661, 12.448], [8.049, 5.33, 5.895], [6.78, 2.412, 8.348], [3.06, 1.16, 12.097], [6.089, 2.103, 5.831], [2.906, 4.525, 7.746], [1.348, 0.105, 13.904], [0.042, 10.028, 5.818], [8.1, 4.226, 12.022], [4.2, 6.931, 11.808], [6.75, 5.894, 5.09], [3.207, 5.543, 9.012], [5.312, 9.44, 11.603], [1.043, 8.726, 6.025], [5.646, 8.136, 9.456], [2.514, 9.02, 5.466], [9.442, 9.755, 8.151], [0.663, 0.955, 9.38], [4.476, 9.098, 7.369], [2.936, 9.075, 12.57], [7.927, 3.803, 6.403], [10.106, 1.482, 10.411], [8.487, 1.21, 6.6], [7.944, 7.592, 11.844], [9.674, 1.155, 19.251], [0.017, 8.71, 8.775], [2.697, 3.504, 11.312], [3.513, 2.834, 5.809], [3.129, 2.059, 10.765], [9.227, 5.086, 11.173], [0.571, 7.324, 5.365], [4.574, 1.642, 6.182], [4.758, 7.742, 8.203], [7.021, 4.505, 13.275], [2.198, 1.487, 9.599], [6.331, 0.218, 9.535], [7.309, 5.838, 14.12], [0.358, 5.767, 5.804], [8.912, 5.006, 9.535], [0.756, 9.759, 9.798], [5.62, 6.753, 7.266], [9.351, 6.058, 8.329], [1.987, 5.588, 10.066], [0.129, 4.351, 11.403], [4.083, 9.208, 5.788], [4.633, 5.285, 9.887], [1.697, 4.777, 11.461], [9.804, 0.37, 7.022], [9.757, 7.376, 9.177], [4.896, 7.964, 5.064], [0.142, 5.61, 7.424], [4.504, 1.344, 7.787], [7.791, 8.88, 10.805], [2.9, 7.012, 15.196], [0.369, 1.413, 7.727], [4.37, 0.25, 5.365], [5.275, 5.832, 11.308], [9.456, 5.36, 5.068], [9.244, 6.631, 11.617], [3.315, 7.041, 8.37], [2.813, 0.049, 13.242], [6.296, 9.319, 10.334], [8.207, 6.273, 7.215], [3.06, 4.377, 6.123], [7.349, 2.369, 6.812], [8.644, 7.145, 15.025], [9.871, 5.283, 22.88], [6.375, 8.09, 22.935], [8.253, 5.206, 18.577], [1.125, 9.241, 22.504], [9.873, 0.033, 22.881], [8.122, 3.99, 22.509], [10.106, 1.027, 16.099], [1.123, 7.771, 21.114], [1.122, 5.246, 20.922], [2.872, 5.283, 22.875], [1.609, 8.856, 17.221], [9.787, 3.935, 19.124], [2.873, 1.407, 21.405], [5.129, 8.23, 13.87], [8.125, 9.24, 22.508], [6.37, 2.84, 22.936], [6.372, 1.404, 21.411], [1.123, 3.991, 22.504], [8.121, 2.519, 21.122], [8.761, 9.398, 17.691], [2.874, 6.657, 21.406], [9.763, 2.437, 17.709], [4.632, 10.496, 20.923], [7.897, 1.378, 17.259], [2.874, 8.093, 22.931], [4.628, 5.247, 20.924], [4.624, 3.991, 22.506], [9.868, 8.973, 15.222], [4.592, 8.867, 16.831], [4.777, 5.038, 18.823], [8.124, 7.77, 21.12], [6.408, 9.146, 18.896], [10.185, 6.024, 14.729], [8.122, 5.244, 20.925], [6.378, 7.732, 17.607], [2.916, 7.371, 17.166], [8.459, 10.242, 15.98], [4.626, 7.771, 21.117], [9.871, 1.405, 21.408], [3.976, 0.355, 14.314], [0.993, 3.357, 17.422], [2.86, 6.476, 19.168], [4.809, 6.337, 17.255], [8.122, 10.494, 20.926], [6.756, 2.814, 16.372], [6.372, 5.281, 22.883], [7.058, 8.589, 15.781], [1.478, 5.91, 17.001], [3.195, 3.853, 18.536], [1.122, 10.496, 20.922], [7.777, 0.14, 18.973], [9.876, 8.092, 22.932], [2.86, 2.814, 16.75], [4.627, 9.241, 22.506], [1.121, 2.52, 21.114], [1.074, 5.016, 18.768], [2.406, 0.928, 16.701], [6.314, 1.353, 19.374], [9.979, 6.413, 19.19], [6.374, 6.654, 21.409], [4.624, 2.521, 21.116], [9.872, 6.656, 21.407], [6.374, 0.031, 22.884], [2.874, 0.033, 22.874], [4.822, 2.603, 16.393], [2.871, 2.843, 22.93], [2.584, 3.842, 15.084], [1.606, 5.58, 14.828], [8.015, 6.564, 17.012], [9.874, 2.842, 22.933], [6.37, 4.052, 18.121], [6.71, 6.61, 11.343], [8.527, 3.855, 16.899], [4.427, 2.696, 13.88], [6.709, 0.655, 15.226], [8.14, 8.216, 13.285], [1.068, 10.184, 15.862], [0.179, 8.783, 18.976], [6.501, 6.387, 19.259], [1.959, 5.521, 12.833], [8.33, 2.593, 10.09], [4.557, 10.459, 18.63], [4.999, 6.183, 14.794], [10.222, 10.244, 12.019], [6.777, 3.326, 14.345], [5.361, 9.704, 15.183]]}, "structure_after_r2SCAN": {"cell_angstrom": [10.5, 10.5, 28.0], "elements": "Si Si Si O O O O O Si O O O O O O O O O Si O Si O O O Si O O O O O Si O Si O O Si Si O Si Si Si O O O Si O O O Si O O Si O Si Si O O O O O O O O Si O O O Si Si O Si Si Hf O O Hf Hf O Hf O O O O O O Hf O Hf O Hf Hf O O Hf Hf O O O O Hf O O Hf O O O O Hf Hf Hf O Hf O O O O O Hf O O O O O Hf O Hf Hf O Hf O O O Hf O Hf O O O O O Hf O O O O O Na O O Sn Na O O Na Na Na Na O Sn", "tags": "101000110010010110110100101010110101100011110110011011010001100101011000122122212221121222221212122211121121112211112121112121221111222221211121111111111111111", "positions_angstrom": [[4.313, 8.397, 12.39], [5.356, 6.507, 5.683], [5.522, 1.535, 8.999], [4.18, 5.397, 5.522], [1.628, 4.806, 5.451], [1.114, 8.47, 7.617], [4.67, 2.166, 10.223], [5.487, 4.669, 12.386], [8.049, 5.33, 5.895], [6.78, 2.412, 8.348], [3.004, 1.189, 12.064], [6.089, 2.103, 5.831], [2.906, 4.525, 7.746], [1.233, 0.088, 13.794], [0.042, 10.028, 5.818], [8.061, 4.226, 11.993], [4.165, 6.949, 11.7], [6.75, 5.894, 5.09], [3.19, 5.546, 9.002], [5.285, 9.448, 11.583], [1.043, 8.726, 6.025], [5.641, 8.156, 9.439], [2.514, 9.02, 5.466], [9.442, 9.755, 8.151], [0.658, 0.952, 9.378], [4.476, 9.098, 7.369], [2.861, 9.091, 12.434], [7.927, 3.803, 6.403], [10.088, 1.464, 10.402], [8.487, 1.21, 6.6], [7.896, 7.583, 11.799], [9.514, 1.194, 19.144], [0.017, 8.71, 8.775], [2.671, 3.537, 11.283], [3.513, 2.834, 5.809], [3.102, 2.091, 10.744], [9.193, 5.088, 11.16], [0.571, 7.324, 5.365], [4.574, 1.642, 6.182], [4.758, 7.742, 8.203], [6.954, 4.514, 13.226], [2.184, 1.508, 9.572], [6.324, 0.24, 9.542], [7.207, 5.861, 14.049], [0.358, 5.767, 5.804], [8.896, 5.005, 9.517], [0.763, 9.76, 9.786], [5.62, 6.753, 7.266], [9.351, 6.058, 8.329], [1.942, 5.594, 10.017], [0.092, 4.341, 11.369], [4.083, 9.208, 5.788], [4.618, 5.268, 9.838], [1.652, 4.799, 11.42], [9.804, 0.37, 7.022], [9.759, 7.376, 9.17], [4.896, 7.964, 5.064], [0.142, 5.61, 7.424], [4.504, 1.344, 7.787], [7.778, 8.879, 10.763], [2.758, 7.048, 15.101], [0.369, 1.413, 7.727], [4.37, 0.25, 5.365], [5.245, 5.836, 11.253], [9.456, 5.36, 5.068], [9.209, 6.634, 11.596], [3.315, 7.041, 8.37], [2.708, 0.037, 13.16], [6.281, 9.333, 10.327], [8.207, 6.273, 7.215], [3.06, 4.377, 6.123], [7.349, 2.369, 6.812], [8.532, 7.17, 14.984], [9.698, 5.32, 22.77], [6.201, 8.127, 22.825], [8.095, 5.238, 18.498], [0.952, 9.278, 22.394], [9.7, 0.07, 22.771], [7.949, 4.027, 22.399], [9.989, 1.063, 16.004], [0.95, 7.808, 21.004], [0.948, 5.284, 20.812], [2.699, 5.32, 22.766], [1.464, 8.883, 17.125], [9.619, 3.968, 19.027], [2.7, 1.444, 21.296], [5.001, 8.202, 13.816], [7.952, 9.277, 22.399], [6.197, 2.877, 22.826], [6.199, 1.441, 21.301], [0.949, 4.028, 22.394], [7.947, 2.556, 21.012], [8.63, 9.443, 17.582], [2.701, 6.694, 21.296], [9.613, 2.478, 17.614], [4.458, 10.533, 20.813], [7.757, 1.409, 17.146], [2.701, 8.13, 22.821], [4.455, 5.284, 20.814], [4.45, 4.028, 22.396], [9.745, 9.014, 15.119], [4.443, 8.875, 16.75], [4.616, 5.062, 18.725], [7.95, 7.807, 21.01], [6.262, 9.175, 18.779], [10.04, 6.039, 14.606], [7.949, 5.281, 20.816], [6.218, 7.748, 17.517], [2.766, 7.395, 17.069], [8.328, 10.284, 15.877], [4.452, 7.808, 21.008], [9.698, 1.442, 21.298], [3.842, 0.316, 14.264], [0.854, 3.373, 17.357], [2.699, 6.501, 19.053], [4.652, 6.34, 17.137], [7.949, 10.532, 20.816], [6.618, 2.859, 16.316], [6.199, 5.318, 22.773], [6.929, 8.613, 15.703], [1.325, 5.928, 16.889], [3.06, 3.87, 18.426], [0.948, 10.533, 20.812], [7.62, 0.176, 18.867], [9.703, 8.129, 22.822], [2.705, 2.85, 16.644], [4.454, 9.278, 22.396], [0.948, 2.557, 21.005], [0.906, 5.051, 18.674], [2.287, 0.952, 16.586], [6.152, 1.385, 19.24], [9.818, 6.449, 19.071], [6.201, 6.691, 21.3], [4.45, 2.558, 21.006], [9.699, 6.693, 21.298], [6.2, 0.068, 22.775], [2.701, 0.07, 22.764], [4.669, 2.747, 16.24], [2.698, 2.88, 22.82], [2.389, 3.861, 14.974], [1.464, 5.617, 14.75], [7.868, 6.589, 16.925], [9.7, 2.879, 22.823], [6.221, 4.081, 18.045], [6.688, 6.594, 11.259], [8.368, 3.9, 16.805], [4.33, 2.686, 13.842], [6.551, 0.664, 15.127], [8.029, 8.228, 13.233], [0.937, 10.21, 15.772], [0.025, 8.829, 18.877], [6.331, 6.421, 19.156], [1.895, 5.595, 12.756], [8.311, 2.58, 10.132], [4.405, 10.485, 18.541], [4.852, 6.148, 14.734], [10.105, 10.249, 12.037], [6.708, 3.328, 14.276], [5.239, 9.691, 15.108]]}, "run_times": ["melt and quench of 2 cells with the learned potential PET-MAD, 64 runs (159 atoms): 3,221 to 5,228 s each on 4 vCPUs (AMD EPYC, Intel Xeon).", "r²SCAN relaxation, 124 runs (159 atoms): 97 to 925 s each on 16 vCPUs (AMD EPYC, Intel Xeon).", "HSE06 single point, 4 runs (159 atoms): 355 to 766 s each on 16 vCPUs (AMD EPYC, Intel Xeon)."]}